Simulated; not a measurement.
{"material": "amorphous Si₉₁Zr₉ oxynitride with 50% N", "nominal_atomic_percent": {"N": 30.77, "O": 30.77, "Si": 35.0, "Zr": 3.46}, "how_its_cells_were_made": "The learned potential PET-MAD-S 1.6 cooled 6 melts of about 101 atoms (starting temperature 3600 to 4100 K) at 79 to 91 K/ps, with its pressure corrected to DFT's, to 45% of their starting temperature, and then to 300 K in a few ps. VASP, in r²SCAN+rVV10 without spin, then relaxed each glass's atoms and volume at 0 K. Springs kept the hot anions from pairing. So fast a quench leaves more disorder than a real glass has, and the composition may really crystallise or unmix.", "cell": "Number 2 of 6. One cell's values scatter about the glass's.", "atoms_in_the_cell": {"N": 30, "O": 31, "Si": 35, "Zr": 3}, "structure": {"method": "A learned potential's quench, last relaxed in r²SCAN+rVV10 by our DFT code.", "cubic_cell_side_angstrom": 10.798, "positions_angstrom": {"N": [[5.84, 7.8, 4.19], [10.06, 6.05, 9.06], [5.37, 10.02, 0.63], [8.64, 7.32, 7.11], [2.29, 3.66, 9.99], [3.18, 8.24, 8.6], [4.11, 7.43, 0.31], [9.6, 4.07, 5.94], [8.59, 3.22, 3.28], [1.06, 7.15, 7.33], [5.87, 4.35, 0.53], [4.67, 1.86, 0.09], [3.04, 10.16, 10.49], [0.32, 2.55, 7.88], [1.94, 3.81, 3.91], [0.24, 1.68, 5.0], [3.02, 5.01, 1.45], [3.07, 9.32, 2.39], [9.7, 9.53, 5.48], [8.43, 5.33, 0.32], [0.67, 8.58, 9.79], [4.86, 3.23, 8.52], [9.08, 1.3, 6.35], [6.84, 7.17, 1.62], [6.97, 1.5, 1.69], [4.62, 5.06, 3.53], [4.67, 5.04, 6.13], [2.6, 6.7, 3.59], [6.67, 9.83, 3.06], [2.79, 1.03, 4.28]], "O": [[8.67, 8.11, 3.4], [1.97, 6.24, 9.85], [9.88, 3.44, 10.0], [6.76, 1.51, 7.4], [1.2, 7.66, 1.44], [2.54, 4.09, 7.38], [4.17, 1.55, 6.61], [9.51, 7.76, 0.82], [4.27, 5.77, 8.75], [0.66, 8.84, 3.62], [8.92, 0.53, 3.62], [1.67, 0.99, 1.98], [7.73, 7.56, 9.8], [10.74, 10.02, 1.16], [5.2, 2.57, 4.57], [9.84, 1.64, 1.52], [4.99, 10.6, 5.01], [6.98, 4.48, 5.05], [3.17, 8.31, 5.83], [7.41, 5.23, 8.73], [5.08, 0.33, 8.78], [0.49, 1.19, 10.28], [7.3, 2.85, 10.15], [8.31, 9.97, 7.87], [2.81, 1.71, 8.8], [10.33, 6.86, 4.79], [4.52, 0.74, 2.53], [8.94, 1.25, 9.02], [0.38, 5.08, 0.66], [7.05, 9.36, 5.87], [1.71, 9.88, 7.68]], "Si": [[7.21, 4.48, 10.21], [8.55, 1.75, 2.54], [4.55, 0.22, 10.3], [5.37, 4.18, 4.82], [5.96, 0.11, 1.98], [2.98, 0.24, 2.75], [1.94, 4.94, 0.23], [7.08, 8.13, 2.96], [8.34, 6.62, 8.63], [6.05, 9.48, 4.62], [6.19, 2.59, 0.56], [0.68, 7.06, 8.98], [8.18, 0.78, 7.69], [2.11, 9.47, 9.25], [2.83, 5.01, 3.14], [4.32, 1.26, 5.03], [1.91, 8.06, 2.85], [1.87, 3.0, 8.38], [9.72, 0.44, 5.03], [0.31, 0.78, 1.05], [0.1, 8.52, 0.61], [10.03, 8.37, 4.25], [8.42, 3.86, 4.71], [4.15, 4.54, 7.64], [8.44, 8.97, 6.6], [3.9, 9.05, 0.83], [1.62, 2.26, 4.22], [3.56, 6.96, 9.58], [8.1, 7.02, 0.52], [2.27, 8.39, 7.14], [5.21, 1.66, 7.83], [3.74, 2.75, 9.79], [10.28, 2.05, 9.33], [10.28, 2.53, 6.34], [9.93, 4.95, 10.47]], "Zr": [[5.04, 5.87, 1.58], [4.22, 6.82, 4.96], [10.27, 6.06, 6.49]]}}, "density": {"method": "The volume that VASP's r²SCAN+rVV10 gave after the learned potential's quench.", "known_error": "It was 4% from the measured density (root mean square) in 45 oxide glasses and dense films.", "g_per_cm3": 2.87}, "thermal_conductivity": {"method": "Calculated by the harmonic theory of Allen and Feldman, in r²SCAN+rVV10 without spin, by our plane-wave PAW DFT code. That relaxed the cell's atoms again at its volume, to 0.003 eV/Å, and found its force constants by perturbation theory, at 500 eV and Γ. They were interpolated to 4×4×4 wavevectors, with the long-ranged forces of the Born charges. A mode's diffusivity sums its couplings to the others by the heat flux, and we gave that sum's delta function a Gaussian's standard deviation of 1.7 meV, which is four spacings of the lower half of the modes. The modes have Bose–Einstein statistics, and the structure is frozen at every temperature. Anharmonicity, the long free paths of sound waves, any electrons' heat and a film's interfaces are left out.", "known_error": "It usually reads low, and it failed its check on films. For about 55 bulk oxide glasses at room temperature, it gave a median 0.8 of the measured value, and 0.65 to 1.1 for eight in ten. About a quarter of those were measured as diffusivities, which we multiplied by our own heat capacities. For 19 oxide and nitride films the median was 0.8 too, but that range was 0.5 to 1.6, and it predicted the changes between one laboratory's films no better than assuming none. In–Zn and In–Ga–Zn oxides read 0.45 to 0.75, and no oxide of Hf or Zr could be checked. Other temperatures are nearly unchecked, and the cold values can be much lower still, as Si₃N₄'s was at 100 K.", "at_300_k_w_per_m_k": 0.964, "along_x_y_and_z_at_300_k_w_per_m_k": [1.03, 0.92, 0.943], "by_temperature_w_per_m_k": {"100 K": 0.411, "150 K": 0.611, "200 K": 0.761, "250 K": 0.875, "300 K": 0.964, "400 K": 1.09, "500 K": 1.17, "600 K": 1.22}}, "dielectric_response": {"method": "Perturbation theory in r²SCAN+rVV10 by our DFT code, on a shifted 2×2×2 mesh, with the ions' part from the harmonic modes at Γ. One soft mode can dominate that part in a cell.", "known_error": "These weren't themselves checked against measurements. In 356 oxide cells both constants were a median 2% above those of a method in VASP, whose static constant erred by about 25% against measured oxides. That one was 1.6 to 1.8 times too high for five of nine films with much La or Zr, and only 0.4 to 0.6 of the four highest measured constants, those of Nb₂O₅, SrTa₂O₆, LaLuO₃ and a bismuth borate.", "electronic_dielectric_constant": 3.24, "static_dielectric_constant": 6.39, "mean_born_charges_e": {"N": -2.26, "O": -1.88, "Si": 3.25, "Zr": 4.08}}, "run_times": ["r²SCAN+rVV10 relaxation, perturbation theory with a field and Allen–Feldman sums in our DFT code (99 atoms): 377 s on 16 vCPUs (AMD EPYC)."]}